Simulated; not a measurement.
{"formula": "FeIr2Pt", "space_group": "P2/m", "property": "band gap", "method": {"name": "HSE06, without phonons or spin–orbit coupling", "program": "dft", "known_error": "In our tests HSE06 closed several narrow gaps, of up to 0.3 eV, and an optical one of 0.75 eV. A zero can also be false where the real crystal has a lower symmetry."}, "notes": ["The remaining notes are on the crystal's structure and ground state.", "r²SCAN puts the magnetic metals Cr, Fe and Co too low in energy beside many of their compounds, so one that has been made can seem unstable, most of all where that element is among its competing phases.", "r²SCAN can give a metal moments that are too large, or that the real one lacks, and can choose the wrong order."], "caution": "The crystal's structure or ground state is in some doubt; see the notes after the results.", "structure": {"cell": {"a": 4.7, "b": 2.72, "c": 4.666, "beta": 109.2}, "sites": [["Fe", "1a", 0, 0, 0], ["Ir", "1f", 0, 0.5, 0.5], ["Ir", "1g", 0.5, 0, 0.5], ["Pt", "1e", 0.5, 0.5, 0]], "relaxed_in": "r²SCAN", "starting_structure": "a calculated one from the Alexandria database"}, "values": {"band_gap_eV": 0.0}, "ground_state": {"method": "r²SCAN", "program": "dft", "energy_above_hull_meV_per_atom": 51, "band_gap_eV": 0.0, "band_gap_with_spin_orbit_eV": 0.0, "magnetic_order": "antiferromagnetic"}, "notes_on_the_results": {"notes": ["The remaining notes are on the crystal's structure and ground state.", "In its magnetic order, a distortion shifts atoms by up to 0.02 Å, which is averaged out in the structure that is given."]}, "run_times": {"this_property": ["HSE06 single point with band energies (16 atoms, 72 k-points, bands at 10 k-points, spin-polarised): 2.2 min on 16 vCPUs (AMD EPYC).", "HSE06 single point (16 atoms, 72 k-points, spin-polarised): 4.1 min on 16 vCPUs (Intel Xeon).", "Together these used 1.7 vCPU-hours."]}}